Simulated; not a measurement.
{"film": "Rh", "face": "Rh(211)", "precursor": "Rh(CH2CHCH2)(CO)2", "co_reactants": ["O3"], "about": "A calculated cycle of thermal atomic layer deposition (ALD), in growth on one face of the film itself, so it says nothing of nucleation on another material. Its values are calculated, and use a measurement only where they say so. The precursor and the process may never have been tried, and volatility wasn't calculated. * marks an adsorbed species, (g) a gas and (s) a solid. Formulas show which atoms are joined, and no multiple bonds.", "caveat": "In rev-vdW-DF2's tests of this slab with Cl, CO and an adatom, a finer k-mesh than the energies' moved an energy of adsorption by up to 0.02 eV (1.3%), a wider cell (where the site was the same) by 0.006 eV (0.4%), and more held layers by 0.03 eV (1.7%), where the percentages are of those energies' mean size. The clean slab has no moment in rev-vdW-DF2, but r²SCAN+rVV10 has a magnetic state that is 2 meV an atom lower, which isn't used.", "series": ["Thermal ALD on Rh(211) with O3, in which the metal's precursor changes", "Thermal ALD on Rh(211) from Rh(CH2CHCH2)(CO)2, in which the co-reactant changes", "Thermal ALD from Rh(CH2CHCH2)(CO)2 and O3, in which the film or its face changes"], "conditions": "Rh(CH2CHCH2)(CO)2 at 10 Pa for 2 s, then O3 at 100 Pa for 10 s, each followed by 5 s in vacuum.", "method": {"slab": "The slab was cut from the crystal at rev-vdW-DF2's lattice (a = 3.811 Å), and is 8.4 Å thick, with its lowest 50% of atoms held. It has (111) terraces three atoms wide, between (100) steps.", "dft": "Plane-wave PAW DFT in our DFT code. Each adsorbed fragment and each step was calculated alone on a slab about 11 to 14 Å wide. Learned potentials proposed poses and paths, and rev-vdW-DF2 gave the structures and the adsorbates' harmonic vibrations. r²SCAN+rVV10, optB88-vdW and RPBE are single points on those. optB88-vdW is close kin to rev-vdW-DF2, so their agreement shows little. RPBE has no dispersion, and can leave a molecule unbound on those structures, which acts as a false barrier to its landing, so its kinetics means little for bulky precursors.", "network": "The steps were listed by rule: the loss of each ligand, the scissions of small fragments, chosen transfers of H and of ligands, and the ways to volatile products. A step outside that list may be faster. A metal complex or silane that any of our cycles doses is taken only in the pose in which it lands, even where a step makes it on the face. Some have a form that is lower by 0.2 to about 2 eV, so such a step can be far too slow. A larger ligand breaks down only by the one or two routes that a rough search with the learned potential PET-MAD found easiest, and takes H in one order. That choice matters: for one Ru precursor, adding other cycles' carbon fragments cut the growth 7 to 600 times, and the precursor's own deposition thousands of times.", "rates": "Harmonic transition-state theory, on the adsorbates' own modes less a saddle's lowest, with those under 50 cm⁻¹ raised to that, and ideal gases with their full entropy. There's no tunnelling, and equivalent paths count once. Diffusion and a molecule's landing in its adsorbed state are assumed to have no barrier. An atom joins or leaves a solid, with no barrier, as a bare adatom. On a flat face a lone one usually lies well above the solid, so the last ligand may leave more easily at a real step or island. A metal atom can also do so with one of the face's O, as at a kink, and in a further run with one halogen. Either can give etching, which may or may not be real. Where DFT's layers of a compound film's own elements, or of Al or Zn, gather into islands, atoms also pass straight between those and the solids, which can speed etching as well as growth, though a step's values are a lone adatom's. Other atoms first have to leave theirs.", "simulation": "Our own mean-field rate equations, with 15 sites a nm² and nothing fitted to measurements, ran from the clean face for up to 100 cycles. Residues can go on building up for thousands, so even a growth that isn't marked as still changing may later fall, or stop. By-products never return, one with a metal, Si or B but no C or H leaves no faster than its vapour pressure in that functional allows (where it isn't also a reactant, and the calculated solids and 100 Pa of O2 can make it up; RPBE's is often many powers of ten above the others', and can give false etching), and the face keeps its structure. In a cycle, residues stay on top and block the face, and a solid that their chemical potentials favour is only noted. The precursor was also run by itself, on the steps that all its cycles on this face share, and once more with its metal's carbides, nitrides, oxides and phosphides free to grow and one atomic layer of the film within reach. Any carbon of its own can also become graphite, with no barrier, in a third such run, and in no other. In those three its own O, and its N except on a nitride, are crowded as its other fragments are. No other solid has a surface of its own, so the model can miss the growth of an oxide that ends a real window. The cycles ended sooner only where they repeated exactly, or were very slow to integrate. Any others are marked as still changing if their deposit varied by over 5% plus 0.005 atoms a nm² in the last 30, unless they swing. A swing's mean can depend on the time steps. Bare foreign adatoms that are under 1e-20 a site name no solid, unless the face also holds islands of them, or bare carbon chains.", "crowding": "A fragment's binding weakens as in DFT's layers of it, or of one with the same two or more atoms other than H, and steeply beyond the densest, which a small cell can make too sharp for a large ligand. Any other, and NH3, is raised by the layer's spreading pressure times its van der Waals footprint, and if it's volatile by at most its binding. Any attraction in DFT's layers is left out, unless single atoms gather into islands. A gas with a calculated vapour pressure counts as volatile above 1e-4 Pa, a sharp switch that can itself start or stop the growth. Only this cycle's own layers lend their curves, so another cycle on this face may crowd the same fragment differently. A molecule that may lie on top of the layer takes almost no room, so one that evaporates slowly can pile up past a layer. A metal complex's saddle is raised as its reactants are, and any other by the mean of its two sides. There are no hydrogen bonds between unlike species, so NH3 and H2O are hindered too much. In 5678 of our rev-vdW-DF2 calculations of a fragment or a saddle in a layer of another, made after this rule was chosen, the mean rise was 0.52 eV, and 0.80 eV by this rule, whose mean error was 0.50 eV (77% of the rises' mean size). 40% of those layers were of O, CO, Cl or F, and 75% on pure metals. A full layer can jam, since a step's products need their whole size in it, which can give a false lack of growth. Growth can be very sensitive to those sizes: making one residue 7% smaller cut one cycle's a hundredfold, and giving fragments that differ only in H their own sizes, in place of one, moved some onsets by over 200 K, in several functionals alike. The model also assumes that H crowds only H, that bare metal atoms crowd only each other, that a co-reactant's own O, N, halogen, Si, B, Al or Zn species crowd only each other (but for O beside a halide or oxide precursor), and that all the rest crowd each other. In DFT's layers those groups do crowd each other. The assumption stands in for a real layer's defects and for reactions on top of it, so the groups' amounts can add up to more than a real face holds. One further run has a single group. Where a layer was calculated in two cells, and its lone fragment binds more strongly in the wider one than in the narrower, that gain is left out, as is any smaller repulsion."}, "checks_against_measurements": ["This model missed our pass mark against published processes (70% of each outcome right, and temperatures within 50 K, better than guessing their median and 75% in order). So did an earlier version, whose cases guided its changes. It ran at its own doses, on flat faces, and is fitted to no case, but wasn't built blind to any. Growth counted, self-limited or not, at any temperature that the paper tried, unless one foreign solid stayed favoured. The figures are rev-vdW-DF2's. Its new cases are too few for a pass. Of 6 processes that grew the metal, it grew it in 3, but all of those are just old cases with one more dose. In 6 that grew an oxide or a nitride, it grew no metal, but nothing else either. For 7 precursors, its temperatures of decomposition were a mean 219 K from the published ones (42% of the absolute temperature; +162 K with its sign), or 120 K (23%; +40 K) if their carbon can become graphite, against 85 K for guessing their median. Many of the published ones are only upper bounds, and one is disputed. On the old cases, which are no test of the changes, it grew the metal in 19 of the 24 that did (RPBE in 4, and rev-vdW-DF2 in 2 if every adsorbate crowds every other), and wrongly in 3 of the 11 that didn't. It was off by 78 K (16%; +58 K) in 18 lowest reported temperatures of growth, against 47 K for guessing, and by 267 K (50%; +255 K) in 8 of decomposition, or 126 K (24%; +37 K) with graphite, against 86 K. Temperatures outside 50 to 650 °C count as those ends, and without graphite 9 of the 15 precursors didn't decompose below 650 °C. Most of the processes that grew the metal burn the ligands of Ru, Rh or Ir, and none confirms the model's growth from a chloride, or of a silicide or an aluminide.", "Against the tabulated enthalpies of 26 whole reactions of 12 precursors (halides, carbonyls and RuO₄), for each molecule of precursor, the mean absolute error was 1.57 eV (47% of the mean size) in rev-vdW-DF2, 1.59 (47%) in r²SCAN+rVV10, 1.94 (57%) in optB88-vdW and 1.76 (52%) in RPBE. Every one was too far uphill in every method, so the methods' spread doesn't show this error. VASP repeated three of them in all but RPBE, and was a further 0.05 to 0.36 eV uphill (2% to 13% of the error). In rev-vdW-DF2, 93 differences between them of over 0.3 eV (5.1 on average) were 15% off, and 95% had the right sign. So rev-vdW-DF2 missed our pass mark (0.5 eV and 15%). For 3 that burn two precursors' ligands, the mean absolute error was 5.53 eV (8.9% of the mean size) in rev-vdW-DF2, 4.46 (7.1%) in r²SCAN+rVV10, 5.67 (9.1%) in optB88-vdW and 4.88 (7.8%) in RPBE. So rev-vdW-DF2 missed our pass mark (the same).", "Against 15 barriers of small molecules on Ru, Rh, Ir and NiAl, derived from measurements (three are those of functionals that match molecular beams, one of them RPBE), the mean absolute error was 0.41 eV (46% of the mean size) in rev-vdW-DF2, 0.50 (55%) in r²SCAN+rVV10, 0.35 (39%) in optB88-vdW and 0.16 (18%) in RPBE. On average rev-vdW-DF2 put the 7 from the gas 0.56 eV (77%) too low, the 5 splittings on the surface 0.29 eV (31%) too low and the 3 recombinations 0.28 eV (22%) too high. In rev-vdW-DF2, 29 differences between them of over 0.2 eV (0.87 on average) were 58% off, and 86% had the right sign. So rev-vdW-DF2 missed our pass mark (0.2 eV and 25%, with differences under 50% off and 85% right in sign). RPBE met it. Trends between faces are barely tested. No measured case had a halogen, a precursor or a large ligand, or was on Mo or a silicide.", "Against 9 binding energies of H, O and small molecules on Ru, Rh and Ir, derived from measurements, the mean absolute error was 0.33 eV (29% of the mean size) in rev-vdW-DF2, 0.49 (43%) in r²SCAN+rVV10, 0.33 (29%) in optB88-vdW and 0.29 (25%) in RPBE. In rev-vdW-DF2, all of them were too strong. RPBE's error is mostly that of NH₃ and two alkanes, which it binds too weakly or not at all. In rev-vdW-DF2, 7 differences between them of over 0.2 eV (0.61 on average) were 25% off, and 100% had the right sign. So rev-vdW-DF2 missed our pass mark (0.2 eV and 25%, with differences under 50% off and 85% right in sign). Trends between faces are barely tested. No measured case had a halogen, a precursor or a large ligand, or was on Mo or a compound."], "this_network": {"fragments": 60, "steps": {"with a saddle": 118, "with no saddle on their lowest proposed path": 4}, "layers": 11}, "how_steps_are_given": "Each functional's list is the reaction energy and the barrier (electronic, in eV), and log10 of the rate constant per second at 200, 300 and 400 °C. All are for the bare face, and count from reactants that lie apart, so crowding changes them. A rate is the constant times each reactant's coverage, and a landing's is for one site at its dose's pressure. The bonds and the prefactor are rev-vdW-DF2's, and the prefactor goes with the electronic barrier at 300 °C. The lists of fastest steps rank only scissions, chosen transfers and desorption, and not additions or most other reverse steps, which may be faster.", "cycle": {"simulation": "rev-vdW-DF2's at 300 °C", "outcome": "self-limited growth", "its last cycle's balance for each Rh atom, to two figures, without traces but with side reactions, which an endless supply of gas can make huge": "Rh(CH2CHCH2)(CO)2(g) + 8400 O3(g) → Rh(s) + 0.49 CH3CHCH2(g) + 1.7 CO2(g) + 1.8 CO(g) + 0.2 H2(g) + 13000 O2(g) + 0.8 H2O(g)", "route": "One closed route along that cycle's net flows, for one unit of Rh. Others run beside it, so its net reaction needn't be the balance.", "net": {"reaction": "Rh(CH2CHCH2)(CO)2(g) + 3 O3(g) → Rh(s) + 5/6 CH3CHCH2(g) + 5/2 CO2(g) + 3 O2(g)", "electronic energy, and free energy at 200, 300 and 400 °C with each gas at 1 bar, in eV": {"rev-vdW-DF2": [-11.57, -12.88, -13.17, -13.45], "r²SCAN+rVV10": [-13.03, -14.34, -14.63, -14.91], "optB88-vdW": [-11.67, -12.98, -13.27, -13.55], "RPBE": [-11.66, -12.97, -13.26, -13.54]}, "agreement": "The functionals agree on the sign at 300 °C, where they differ by up to 1.46 eV, or 11% of its mean size.", "by_other_methods": {"about": "Enthalpy at 298 K, partly from measurement. The gases and the solid's free atoms are in each method, in Gaussians, with rev-vdW-DF2's vibrations. The atoms condense by their elements' measured enthalpies of sublimation (CRC Handbook, 2000), and a compound forms from its elements in rev-vdW-DF2. It has no spin–orbit coupling, whose lowering of a heavy atom would put deposition further downhill. No rate or simulation uses it. Against the tabulated enthalpies of 12 reductions of gaseous halides and oxides by H₂, the mean absolute error was 0.46 eV (20% of the mean size) in ωB97M-V, 0.55 (23%) in ωB97M(2) and 0.35 (15%) in CCSD(T). So ωB97M-V missed our pass mark (0.5 eV and 15%). On the 26 reactions by which the slabs' methods were checked, the mean absolute error was 0.72 eV (21% of the mean size) in ωB97M-V, 0.85 (25%) in ωB97M(2) and 0.32 (9.4%) in CCSD(T). On the 3 that burn ligands, the mean absolute error was 1.68 eV (2.7% of the mean size) in ωB97M-V, 1.68 (2.7%) in ωB97M(2) and 0.32 (2.1%) in CCSD(T) (on the 1 that gave a value). No scored case had Rh or Ir.", "enthalpy_at_25_°C_eV": {"CCSD(T)": -12.55, "ωB97M-V": -13.94, "ωB97M(2)": -13.23}}}, "doses": [{"dose": "Rh(CH2CHCH2)(CO)2", "sum": "Rh(CH2CHCH2)(CO)2(g) + 2 O* → Rh(s) + 5/6 CH3CHCH2(g) + 2 CO2(g) + 1/6 C2* + 1/6 C*", "steps": [{"step": "Rh(CH2CHCH2)(CO)2(g) → Rh(CH2CHCH2)(CO)2*", "rev-vdW-DF2": [-4.3, 0.0, 3.8, 3.7, 3.7], "r²SCAN+rVV10": [-4.9, 0.0, 3.8, 3.7, 3.7], "optB88-vdW": [-4.17, 0.0, 3.8, 3.7, 3.7], "RPBE": [-2.3, 0.0, 3.8, 3.7, 3.7]}, {"step": "Rh(CH2CHCH2)(CO)2* → Rh(CH2CHCH2)(CO)* + CO*", "rev-vdW-DF2": [-0.39, 0.11, 12.1, 12.2, 12.4], "r²SCAN+rVV10": [-0.43, 0.13, 11.8, 12.1, 12.2], "optB88-vdW": [-0.39, 0.06, 12.5, 12.6, 12.7], "RPBE": [-0.48, 0.05, 12.7, 12.8, 12.9], "bonds_at_the_saddle": "Rh–C 2.36 Å", "log10_prefactor": 13.2}, {"step": "Rh(CH2CHCH2)(CO)* → Rh(CH2CHCH2)* + CO*", "rev-vdW-DF2": [-0.05, 0.39, 8.5, 9.2, 9.7], "r²SCAN+rVV10": [-0.01, 0.4, 8.5, 9.2, 9.7], "optB88-vdW": [-0.04, 0.41, 8.3, 9.1, 9.6], "RPBE": [-0.11, 0.48, 7.6, 8.5, 9.1], "bonds_at_the_saddle": "Rh–C 2.44 Å", "log10_prefactor": 12.7}, {"step": "Rh(CH2CHCH2)* → Rh* + CH2CHCH2*", "note": "Its lowest proposed path had no saddle. Any further barrier is the height of a pose on that path over the lowest one.", "rev-vdW-DF2": [-0.13, 0.05, 12.5, 12.7, 12.9], "r²SCAN+rVV10": [-0.11, 0.08, 12.2, 12.5, 12.7], "optB88-vdW": [-0.18, 0.0, 13.0, 13.1, 13.1], "RPBE": [-0.23, 0.0, 13.0, 13.1, 13.1], "log10_prefactor": 13.1}, {"step": "CH2CHCH2* → CH2CHCH* + H*", "times": "1/6", "rev-vdW-DF2": [0.26, 0.68, 6.4, 7.4, 8.2], "r²SCAN+rVV10": [0.17, 0.68, 6.4, 7.4, 8.1], "optB88-vdW": [0.36, 0.76, 5.6, 6.7, 7.6], "RPBE": [0.57, 0.85, 4.6, 5.9, 6.9], "bonds_at_the_saddle": "C–H 1.64 Å", "log10_prefactor": 13.4}, {"step": "CH2CHCH* → CHCHCH* + H*", "times": "1/6", "rev-vdW-DF2": [-0.28, 0.45, 9.7, 10.3, 10.7], "r²SCAN+rVV10": [-0.38, 0.4, 10.2, 10.7, 11.0], "optB88-vdW": [-0.21, 0.57, 8.3, 9.2, 9.7], "RPBE": [-0.09, 0.66, 7.4, 8.4, 9.1], "bonds_at_the_saddle": "C–H 1.45 Å", "log10_prefactor": 14.2}, {"step": "CHCHCH* → CHCHC* + H*", "times": "1/6", "rev-vdW-DF2": [-0.53, 0.21, 12.0, 12.2, 12.4], "r²SCAN+rVV10": [-0.59, 0.19, 12.2, 12.4, 12.5], "optB88-vdW": [-0.47, 0.29, 11.1, 11.5, 11.7], "RPBE": [-0.58, 0.17, 12.5, 12.6, 12.7], "bonds_at_the_saddle": "C–H 1.43 Å", "log10_prefactor": 14.1}, {"step": "CHCHC* → CCHC* + H*", "times": "1/6", "rev-vdW-DF2": [0.36, 0.97, 4.5, 6.1, 7.2], "r²SCAN+rVV10": [0.32, 0.97, 4.5, 6.1, 7.2], "optB88-vdW": [0.46, 1.09, 3.3, 5.1, 6.4], "RPBE": [0.5, 1.13, 2.9, 4.8, 6.1], "bonds_at_the_saddle": "C–H 1.56 Å", "log10_prefactor": 14.7}, {"step": "CCHC* → CHC* + C*", "times": "1/6", "rev-vdW-DF2": [-0.89, 1.06, 2.3, 4.2, 5.6], "r²SCAN+rVV10": [-1.07, 1.0, 3.0, 4.8, 6.0], "optB88-vdW": [-0.8, 1.21, 0.8, 2.9, 4.5], "RPBE": [-0.83, 1.16, 1.3, 3.4, 4.9], "bonds_at_the_saddle": "C–C 1.80 Å", "log10_prefactor": 13.6}, {"step": "CHC* → C2* + H*", "times": "1/6", "rev-vdW-DF2": [0.39, 1.05, 3.4, 5.1, 6.4], "r²SCAN+rVV10": [0.32, 1.05, 3.4, 5.2, 6.4], "optB88-vdW": [0.44, 1.11, 2.7, 4.6, 5.9], "RPBE": [0.48, 1.13, 2.5, 4.5, 5.8], "bonds_at_the_saddle": "C–H 1.56 Å", "log10_prefactor": 14.4}, {"step": "CH2CHCH2* + H* → CH3CHCH2*", "times": "5/6", "rev-vdW-DF2": [0.47, 0.63, 5.9, 7.1, 7.9], "r²SCAN+rVV10": [0.54, 0.69, 5.3, 6.6, 7.5], "optB88-vdW": [0.43, 0.66, 5.6, 6.8, 7.7], "RPBE": [0.37, 0.6, 6.2, 7.4, 8.2], "bonds_at_the_saddle": "C–H 1.38 Å", "log10_prefactor": 12.6}, {"step": "CH3CHCH2* → CH3CHCH2(g)", "times": "5/6", "rev-vdW-DF2": [1.68, 1.68, -0.3, 2.7, 4.8], "r²SCAN+rVV10": [1.95, 1.95, -3.2, 0.3, 2.7], "optB88-vdW": [1.64, 1.64, 0.1, 3.0, 5.0], "RPBE": [0.77, 0.77, 9.4, 10.7, 11.6], "log10_prefactor": 17.4}, {"step": "CO* + O* → CO2*", "times": "2", "rev-vdW-DF2": [0.62, 1.23, -1.0, 1.3, 2.9], "r²SCAN+rVV10": [0.47, 1.14, -0.1, 2.0, 3.5], "optB88-vdW": [0.7, 1.29, -1.7, 0.7, 2.4], "RPBE": [1.05, 1.63, -5.2, -2.2, -0.1], "bonds_at_the_saddle": "C–O 1.89 Å", "log10_prefactor": 12.1}, {"step": "CO2* → CO2(g)", "times": "2", "rev-vdW-DF2": [0.69, 0.69, 9.2, 10.5, 11.4], "r²SCAN+rVV10": [1.05, 1.05, 5.5, 7.4, 8.7], "optB88-vdW": [0.61, 0.61, 10.0, 11.2, 11.9], "RPBE": [-0.37, 0.0, 13.0, 13.1, 13.1], "log10_prefactor": 16.6}, {"step": "Rh* → Rh(s)", "reaction_energy_eV": {"rev-vdW-DF2": -0.4, "r²SCAN+rVV10": -0.39, "optB88-vdW": -0.38, "RPBE": -0.34}}]}, {"dose": "O3", "sum": "3 O3(g) + 1/6 C2* + 1/6 C* → 1/2 CO2(g) + 3 O2(g) + 2 O*", "steps": [{"step": "O3(g) → O3*", "times": "3", "rev-vdW-DF2": [-3.05, 0.0, 5.1, 5.0, 5.0], "r²SCAN+rVV10": [-3.37, 0.0, 5.1, 5.0, 5.0], "optB88-vdW": [-3.12, 0.0, 5.1, 5.0, 5.0], "RPBE": [-2.37, 0.0, 5.1, 5.0, 5.0]}, {"step": "O3* → O2* + O*, with no saddle by assumption", "times": "3", "note": "Many starts of O3* fell apart as they relaxed on the learned potential PET-MAD, so the simulation lets it split and rejoin with no saddle, beside any path that has one. DFT didn't test that.", "reaction_energy_eV": {"rev-vdW-DF2": -2.81, "r²SCAN+rVV10": -2.96, "optB88-vdW": -2.83, "RPBE": -2.73}}, {"step": "C2* + O* → CCO*", "times": "1/6", "rev-vdW-DF2": [-0.06, 1.77, -6.2, -2.9, -0.6], "r²SCAN+rVV10": [0.02, 1.87, -7.2, -3.8, -1.3], "optB88-vdW": [-0.08, 1.73, -5.8, -2.6, -0.3], "RPBE": [-0.25, 1.9, -7.6, -4.1, -1.6], "bonds_at_the_saddle": "C–O 2.06 Å", "log10_prefactor": 12.7}, {"step": "CCO* → CO* + C*", "times": "1/6", "rev-vdW-DF2": [-0.96, 0.45, 8.7, 9.5, 10.1], "r²SCAN+rVV10": [-1.08, 0.47, 8.5, 9.4, 10.0], "optB88-vdW": [-0.93, 0.45, 8.7, 9.5, 10.1], "RPBE": [-1.0, 0.44, 8.8, 9.6, 10.2], "bonds_at_the_saddle": "C–C 1.90 Å", "log10_prefactor": 13.5}, {"step": "O2* → O2(g)", "times": "3", "rev-vdW-DF2": [2.22, 2.22, -6.6, -2.6, 0.2], "r²SCAN+rVV10": [2.15, 2.15, -5.9, -2.0, 0.7], "optB88-vdW": [2.24, 2.24, -6.9, -2.8, 0.0], "RPBE": [1.64, 1.64, -0.4, 2.5, 4.5], "log10_prefactor": 16.9}, {"step": "C* + O* → CO*", "times": "1/3", "rev-vdW-DF2": [-0.45, 1.25, -0.7, 1.6, 3.3], "r²SCAN+rVV10": [-0.34, 1.33, -1.5, 1.0, 2.7], "optB88-vdW": [-0.59, 1.19, 0.0, 2.2, 3.7], "RPBE": [-0.75, 1.32, -1.4, 1.0, 2.8], "bonds_at_the_saddle": "C–O 2.04 Å", "log10_prefactor": 12.7}, {"step": "CO* + O* → CO2*", "times": "1/2", "values": "as above"}, {"step": "CO2* → CO2(g)", "times": "1/2", "values": "as above"}]}]}, "competing_reactions": {"fastest_steps_of_each_reactant_and_ligand": {"Rh(CH2CHCH2)(CO)2*": [{"step": "Rh(CH2CHCH2)(CO)2* → Rh(CO)2* + CH2CHCH2*", "rev-vdW-DF2": [-0.41, 0.04, 12.7, 12.8, 12.9], "r²SCAN+rVV10": [-0.42, 0.09, 12.2, 12.4, 12.5], "optB88-vdW": [-0.42, 0.0, 13.0, 13.1, 13.1], "RPBE": [-0.59, 0.0, 13.0, 13.1, 13.1], "log10_prefactor": 13.2}, {"step": "Rh(CH2CHCH2)(CO)2* → Rh(CH2CHCH2)(CO)* + CO*", "values": "as above"}, {"step": "Rh(CH2CHCH2)(CO)2* → Rh(CH2CHCH)(CO)2* + H*", "rev-vdW-DF2": [-0.11, 0.38, 9.6, 10.2, 10.6], "r²SCAN+rVV10": [-0.14, 0.4, 9.4, 10.0, 10.4], "optB88-vdW": [-0.1, 0.41, 9.3, 9.9, 10.4], "RPBE": [-0.05, 0.44, 9.0, 9.7, 10.2], "log10_prefactor": 13.5}, {"step": "Rh(CH2CHCH2)(CO)2* → Rh(CH2CHCH2)(CO)2(g)", "rev-vdW-DF2": [4.3, 4.3, -27.2, -19.3, -13.7], "r²SCAN+rVV10": [4.9, 4.9, -33.7, -24.6, -18.3], "optB88-vdW": [4.17, 4.17, -25.9, -18.2, -12.8], "RPBE": [2.3, 2.3, -5.9, -1.7, 1.2], "log10_prefactor": 18.5}], "O3*": [{"step": "O3* → O2* + O*", "note": "Its lowest proposed path had no saddle. Any further barrier is the height of a pose on that path over the lowest one.", "rev-vdW-DF2": [-2.81, 0.03, 11.3, 11.3, 11.4], "r²SCAN+rVV10": [-2.96, 0.0, 13.0, 13.1, 12.9], "optB88-vdW": [-2.83, 0.03, 11.2, 11.3, 11.3], "RPBE": [-2.73, 0.51, 6.2, 7.2, 7.8], "log10_prefactor": 11.6}, {"step": "O3* → O3(g)", "rev-vdW-DF2": [3.05, 3.05, -16.2, -10.7, -6.8], "r²SCAN+rVV10": [3.37, 3.37, -19.6, -13.5, -9.2], "optB88-vdW": [3.12, 3.12, -17.0, -11.4, -7.4], "RPBE": [2.37, 2.37, -9.0, -4.7, -1.8], "log10_prefactor": 16.1}], "CH2CHCH2*": [{"step": "CH2CHCH2* → CH2CHCH* + H*", "values": "as above"}, {"step": "CH2CHCH2* + O* → CH2CHCH* + OH*", "rev-vdW-DF2": [0.15, 1.61, -3.2, -0.5, 1.4], "r²SCAN+rVV10": [0.03, 1.59, -3.0, -0.3, 1.6], "optB88-vdW": [0.23, 1.72, -4.3, -1.4, 0.6], "RPBE": [0.43, 2.06, -8.0, -4.4, -2.0], "bonds_at_the_saddle": "C–H 1.35 Å, H–O 1.27 Å", "log10_prefactor": 13.7}], "CO*": [{"step": "CO* → C* + O*", "rev-vdW-DF2": [0.45, 1.7, -5.8, -2.8, -0.6], "r²SCAN+rVV10": [0.34, 1.67, -5.5, -2.5, -0.4], "optB88-vdW": [0.59, 1.78, -6.7, -3.5, -1.2], "RPBE": [0.75, 2.07, -9.8, -6.0, -3.4], "bonds_at_the_saddle": "C–O 2.04 Å", "log10_prefactor": 12.2}, {"step": "CO* → CO(g)", "rev-vdW-DF2": [2.17, 2.17, -6.7, -2.8, -0.1], "r²SCAN+rVV10": [2.37, 2.37, -8.8, -4.5, -1.6], "optB88-vdW": [2.11, 2.11, -6.1, -2.3, 0.3], "RPBE": [1.76, 1.76, -2.3, 0.9, 3.0], "log10_prefactor": 16.3}]}, "the_precursor_alone": {"about": "One dose and purge of the precursor on the clean face at 400 °C, in rev-vdW-DF2's simulation.", "gases_given_off_less_taken_up_per_nm2": {"CO(g)": 16, "H2(g)": 11, "Rh(CH2CHCH2)(CO)2(g)": -8.1, "CH3CHCH2(g)": 2.6, "C2H2(g)": 0.73}, "left_on_each_nm2": {"C2*": 6.6, "C*": 1.5}, "one_of_its_routes": "Rh(CH2CHCH2)(CO)2(g) → Rh(s) + 5/6 CH3CHCH2(g) + 2 CO(g) + 1/4 C2*", "steps": [{"step": "Rh(CH2CHCH2)(CO)2(g) → Rh(CH2CHCH2)(CO)2*", "values": "as above"}, {"step": "Rh(CH2CHCH2)(CO)2* → Rh(CH2CHCH2)(CO)* + CO*", "values": "as above"}, {"step": "Rh(CH2CHCH2)(CO)* → Rh(CH2CHCH2)* + CO*", "values": "as above"}, {"step": "Rh(CH2CHCH2)* → Rh* + CH2CHCH2*", "values": "as above"}, {"step": "CH2CHCH2* → CH2CHCH* + H*", "times": "1/6", "values": "as above"}, {"step": "CH2CHCH* → CHCHCH* + H*", "times": "1/6", "values": "as above"}, {"step": "CHCHCH* → CHCHC* + H*", "times": "1/6", "values": "as above"}, {"step": "CHCHC* → CCHC* + H*", "times": "1/6", "values": "as above"}, {"step": "CCHC* → CHC* + C*", "times": "1/6", "values": "as above"}, {"step": "CHC* → C2* + H*", "times": "1/6", "values": "as above"}, {"step": "CH2CHCH2* + H* → CH3CHCH2*", "times": "5/6", "values": "as above"}, {"step": "CH3CHCH2* → CH3CHCH2(g)", "times": "5/6", "values": "as above"}, {"step": "CO* → CO(g)", "times": "2", "values": "as above"}, {"step": "2 C* → C2*", "times": "1/12", "rev-vdW-DF2": [0.57, 2.02, -8.1, -4.4, -1.8], "r²SCAN+rVV10": [0.72, 2.25, -10.6, -6.4, -3.5], "optB88-vdW": [0.42, 1.91, -7.0, -3.4, -1.0], "RPBE": [0.5, 1.9, -6.9, -3.4, -0.9], "bonds_at_the_saddle": "C–C 1.93 Å", "log10_prefactor": 13.3}, {"step": "Rh* → Rh(s)", "values": "as above"}]}, "by_thermodynamics": {"about": "Each reactant's most favourable overall reaction by itself or with the film, whatever its rate, among the calculated solids and this network's gases, by rev-vdW-DF2's free energy at 300 °C.", "Rh(CH2CHCH2)(CO)2": {"reaction": "Rh(CH2CHCH2)(CO)2(g) → Rh(s) + 11/4 C(s) + CO2(g) + 5/4 CH4(g)", "electronic energy, and free energy at 200, 300 and 400 °C with each gas at 1 bar, in eV": {"rev-vdW-DF2": [-2.98, -3.39, -3.47, -3.55], "r²SCAN+rVV10": [-3.1, -3.51, -3.59, -3.67], "optB88-vdW": [-2.92, -3.33, -3.41, -3.49], "RPBE": [-2.18, -2.58, -2.67, -2.74]}, "agreement": "The functionals agree on the sign at 300 °C, where they differ by up to 0.92 eV, or 28% of its mean size."}, "O3": {"reaction": "3/2 Rh(s) + O3(g) → 3/2 RhO2(s)", "electronic energy, and free energy at 200, 300 and 400 °C with each gas at 1 bar, in eV": {"rev-vdW-DF2": [-5.55, -4.43, -4.21, -3.99], "r²SCAN+rVV10": [-6.35, -5.22, -5.01, -4.79], "optB88-vdW": [-5.94, -4.82, -4.6, -4.38], "RPBE": [-4.22, -3.1, -2.88, -2.67]}, "agreement": "The functionals agree on the sign at 300 °C, where they differ by up to 2.13 eV, or 51% of its mean size."}}, "decomposition_in_the_gas": {"method": "Single points in Gaussian bases in our DFT code, on PBE0-D3(BJ) structures, for the single steps that a search with the learned potential OrbMol-v2 found likeliest. Saddles have transition-state theory's rates, and bonds that break without one a ceiling, from rejoining at every collision. The rates are for 10 Pa of the vapour in 100 Pa of N2, and are forward ones alone, so less is lost where the products rejoin. Surfaces, chains and routes of several steps aren't counted, and can be far faster. Against 5 measured rates of silanes' and aluminium alkyls' eliminations at high pressure, the rates were off by a mean factor of 18.1 in ωB97M-V, 19.8 in PBE0-D3(BJ) and 86.0 in r²SCAN-D4. As free-energy barriers, in ωB97M-V, 8 differences between them of over 0.2 eV (0.68 on average) were 29% off, and 100% had the right sign. So ωB97M-V missed our pass mark (tenfold, with differences under 50% off and 85% right in sign). No transition metal's rate was checked, nor the slowing at low pressure. These rates aren't in the simulation.", "Rh(CH2CHCH2)(CO)2": {"fastest_at_400_°C": "Rh(CH2CHCH2)(CO)2 → Rh(CH2CHCH2)(CO) + CO", "log10 of a ceiling on the calculated channels' forward rate per second at 200, 300 and 400 °C": {"ωB97M-V": [-1.3, 1.8, 3.7], "PBE0-D3(BJ)": [-3.8, 0.0, 2.5], "r²SCAN-D4": [-5.3, -1.3, 1.5], "ωB97M(2)": [-3.3, 0.4, 2.8], "CCSD(T)": [-2.2, 1.2, 3.3]}}, "O3": {"fastest_at_400_°C": "O3 → O2 + O", "log10 of a ceiling on the calculated channels' forward rate per second at 200, 300 and 400 °C": {"ωB97M-V": [0.5, 1.8, 2.7], "PBE0-D3(BJ)": [0.5, 1.8, 2.7], "r²SCAN-D4": [-1.4, 0.2, 1.4], "ωB97M(2)": [0.3, 1.6, 2.5], "CCSD(T)": [-1.6, 0.1, 1.3]}}}}, "simulated_growth": {"about": "Simulated every 25 °C. Growth is the metal's atoms a nm² in the last cycle, and counts from 0.15. It's unlimited, as in chemical vapour deposition, if it's over 30 or if a dose of the precursor by itself still deposits over a quarter as much after 200 to 1,900 s of it, on the shared steps, which lack any traps or routes that this cycle's add. That deposit may then still be changing, by tenfold or more. What one reactant deposits otherwise is named at about that share, and etching is a net loss of the metal. Such rates assume an endless supply of gas. Self-limited growth needn't be saturated, since the cycle may clear the residues that stop a reactant by itself. A window is where growth is self-limited, the metal's share of the deposit is within 9 at.% of the film's, the precursor doesn't go on depositing with its residues, and no foreign solid is named. One is named only if it's favoured at the end of every dose (in unlimited growth, of the precursor's), among the elements and the incomplete set of compounds, nearly all binary, that were calculated. The face also has to hold over one atom a nm² of each of its foreign elements, even if only in whole ligands, so a solid may be favoured within a window too. Of several, the one that gains most for each of its atoms is named, though another may be more stable. Where the cycles swing, and no solid passes that test in all of them, one that passes it in over half of them is named. All four functionals put every checked deposition from a halide, a carbonyl or RuO4 too far uphill, by about half of its enthalpy's mean size, so a lack of growth, or etching, may be false even where they agree.", "doubt": "In the model all sites are alike, and each fragment and top has the best place that was found, so on this face every site can act as the step's edge, and the terraces have no paths of their own. As the precursor lands, a ligand already lets go of much of its hold on the metal, so its binding includes that, and its first barriers aren't those of the whole molecule. Whether a search finds such a form is partly chance, and can make similar precursors' binding differ by over 2 eV. The precursor's carbon has no sink in the model's main runs, so any that stays shuts the face, and limits the growth by assumption. A lack of deposition by the precursor alone, or a window's upper end, is therefore no sign that it's stable. In the other limit, if its carbon can also become graphite with no barrier, which may be too easy, the precursor alone first goes on depositing at 200 °C in rev-vdW-DF2. Only bare C atoms and chains become graphite, so any other fragments can jam the face, and delay that by over 100 K. RhO2 leaves as fast as its vapour pressure in the model allows at 375 to 650 °C in RPBE. That rate is an upper bound, and the pressure can be several powers of ten off, so any etching, onset or end of growth there is unsure. Growth counts as self-limited at 325 to 400 °C in RPBE, though it's unlimited at a lower temperature. Only thresholds tell the two apart, so it may still rise in step with the dose. In rev-vdW-DF2 at 50 to 125, 200 to 225 and 325 to 650 °C the cycles leave over 1.5 units of adsorbed oxide on each nm². It's crowded by its footprint, a rough rule on which the growth can depend strongly. Near or below the simulated amounts of O*, DFT's layers rebuild the face or react, so their saturation is unsure, and a real face may go on reacting. Whether rev-vdW-DF2 has a window rests on which adsorbates are assumed to crowd each other.", "rev-vdW-DF2": {"°C": [100, 150, 200, 250, 300, 350, 400], "Rh in a cycle": [0, 0, 3.7, 5.3, 12, 12, 8.9], "Rh from the precursor alone, with no sink for its carbon": [0.0062, 0, 0.0073, 0.011, 0.0099, 0.02, 0.071], "Rh from the precursor alone, if its residues can form solids, and its carbon graphite, with no barrier": [0.0062, 0.011, 4.7, 12, 86, 660, 3700], "still_changing_in_the_last_cycle": "150 °C", "C left in broken ligands by its first dose": [8.6, 8.7, 9.7, 12, 14, 14, 15], "at_175_°C_where_the_cycles_give_no_growth": {"left_on_each_nm2": {"O*": 20, "Rh(CH2CHCH)(CO)2*": 1.9, "CCHC*": 1.3, "RhO2*": 0.51}, "most_limiting_step": "CCHC* → CHC* + C*, in the dose and purge of O3. Its barrier on the bare face is 1.06 eV. Made ten times faster both ways, it raises the growth a few cycles later from 0.0087 to 3.9, the most of 1 tried that pile up no residue. Over the last 20 of 200 more cycles the mean growth is 3.9 with that haste, and 0.00037 without."}}, "r²SCAN+rVV10": {"°C": [100, 150, 200, 250, 300, 350, 400], "Rh in a cycle": [0, 0, 3.9, 4.6, 22, 15, 12], "Rh from the precursor alone, with no sink for its carbon": [0, 0.029, 0.027, 0.015, 0.01, 0.0099, 0.024], "Rh from the precursor alone, if its residues can form solids, and its carbon graphite, with no barrier": [0, 0.029, 0.22, 7.3, 53, 630, 4600], "C left in broken ligands by its first dose": [9.6, 8.5, 9.3, 10, 13, 14, 15], "at_175_°C_where_the_cycles_give_no_growth": {"left_on_each_nm2": {"O*": 22, "Rh(CH2CHCH)(CO)2*": 2.2, "CCHC*": 0.92}, "most_limiting_step": "CCHC* → CHC* + C*, in the dose and purge of O3. Its barrier on the bare face is 1.00 eV. Made ten times faster both ways, it raises the growth a few cycles later from 8.2e-05 to 3.6, the most of 1 tried that pile up no residue. Over the last 20 of 200 more cycles the mean growth is 3.6 with that haste, and 8.9e-05 without."}}, "optB88-vdW": {"outcomes": {"50 to 175 °C": "no growth of Rh, with solid RhO2 favoured", "200 to 250 °C": "self-limited growth", "275 °C": "self-limited growth, with solid RhO2 favoured", "300 to 325 °C": "self-limited growth", "350 to 650 °C": "unlimited growth, with solid C favoured"}, "°C": [100, 150, 200, 250, 300, 350, 400], "Rh in a cycle": [0, 0, 4.1, 5.8, 12, 17, 34], "Rh from the precursor alone, with no sink for its carbon": [0.005, 0.027, 0.029, 0.038, 0.82, 5.9, 24], "Rh from the precursor alone, if its residues can form solids, and its carbon graphite, with no barrier": [0.005, 0.029, 0.039, 1.6, 22, 95, 550], "still_changing_in_the_last_cycle": "150 to 175 °C", "where_the_layer_swings_from_cycle_to_cycle_so_that_the_last_ones'_mean_is_given": "250 °C", "C left in broken ligands by its first dose": [5.3, 7.0, 9.3, 12, 13, 14, 14], "at_175_°C_where_the_cycles_give_no_growth": {"left_on_each_nm2": {"O*": 22, "CCHC*": 3.2, "Rh(CH2CHCH)(CO)2*": 0.85}, "most_limiting_step": "None was found within a few cycles, but making CCHC* → CHC* + C* ten times faster both ways helps later. Over the last 20 of 200 more cycles the mean growth is 0.00039 with that haste, and 6.9e-05 without. No other step was followed so long."}}, "RPBE": {"outcomes": {"50 to 125 °C": "no growth of Rh, with solid RhO2 favoured", "150 °C": "self-limited growth", "175 °C": "no growth of Rh, with solid RhO2 favoured", "200 to 250 °C": "self-limited growth", "275 to 300 °C": "unlimited growth, with solid C favoured", "325 to 400 °C": "self-limited growth", "425 to 650 °C": "etching"}, "°C": [100, 150, 200, 250, 300, 350, 400], "Rh in a cycle": [0.016, 8.0, 19, 28, 34, 24, 12], "Rh from the precursor alone, with no sink for its carbon": [0, 0.012, 0.011, 0, 0, 0.019, 0.069], "Rh from the precursor alone, if its residues can form solids, and its carbon graphite, with no barrier": [0, 0.035, 2.3, 35, 290, 2600, 14000], "still_changing_in_the_last_cycle": "100 to 125 °C", "earlier_cycles_that_did_grow_where_the_last_doesn't,_if_ten_or_more": {"100 °C": 10, "175 °C": 13}, "C left in broken ligands by its first dose": [3.9, 6.0, 11, 11, 11, 11, 10], "at_125_°C_where_the_cycles_give_no_growth": {"left_on_each_nm2": {"O*": 16, "CCHC*": 3.4, "RhO2*": 1.2, "RhO(CH2CHCH2)*": 0.2}, "most_limiting_step": "None was found within a few cycles, but making CCHC* → CHC* + C* ten times faster both ways helps later. Over the last 20 of 200 more cycles the mean growth is 0.006 with that haste, and 0.00084 without. No other step was followed so long."}}, "rev-vdW-DF2, if every adsorbate crowds every other": {"50 to 325 °C": "no growth of Rh, with solid RhO2 favoured", "350 to 650 °C": "unlimited growth, with solid C favoured"}}, "one_simulated_cycle": {"about": "Cycle 3 of rev-vdW-DF2's simulation at 300 °C, on each nm². Only the largest amounts are given.", "doses": [{"dose": "Rh(CH2CHCH2)(CO)2", "gases_given_off_less_taken_up": {"CO(g)": 21, "Rh(CH2CHCH2)(CO)2(g)": -12, "H2O(g)": 9.4, "CO2(g)": 6.5, "CH3CHCH2(g)": 5.8, "H2(g)": 2.4, "C2H2(g)": 0.2}, "left_after_its_purge": {"C2*": 5.5, "C*": 2.8}}, {"dose": "O3", "gases_given_off_less_taken_up": {"O2(g)": 150000, "O3(g)": -99000, "CO2(g)": 14, "CO(g)": 0.25, "H2O(g)": 0.025}, "left_after_its_purge": {"O*": 18, "RhO2*": 0.91}}]}, "simulated_window_up_to_400_°C": {"rev-vdW-DF2": "200 to 400 °C", "r²SCAN+rVV10": "200 to 400 °C", "optB88-vdW": "200 to 250 and 300 to 325 °C", "RPBE": "150, 200 to 250 and 325 to 400 °C", "agreement": "All have one, and share 200 to 250 and 325 °C.", "rev-vdW-DF2, if every adsorbate crowds every other": "none", "what the precursor's own deposition leaves of each window if its carbon can also become graphite with no barrier": {"rev-vdW-DF2": "none", "r²SCAN+rVV10": "200 °C", "optB88-vdW": "200 to 225 °C", "RPBE": "150 and 200 °C"}, "caveat": "Within rev-vdW-DF2's window, a long dose of the precursor by itself favours solid C. It might go on decomposing on that solid, which the model can't show, so a real window may end far lower.", "solids_within_a_cycle": "At 300 °C rev-vdW-DF2 favours solid C after Rh(CH2CHCH2)(CO)2, by 1.19 eV an atom; and RhO2 after O3, by 0.99 eV an atom. The model keeps such atoms on top, for another dose to remove, so a real film may be less pure, or that solid.", "self-limited growth, without the window's other conditions": {"rev-vdW-DF2": "200 to 400 °C", "r²SCAN+rVV10": "200 to 400 °C", "optB88-vdW": "200 to 325 °C", "RPBE": "150, 200 to 250 and 325 to 400 °C"}}}